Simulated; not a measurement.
{"formula": "TlGdCu2F8", "space_group": "I422", "property": "magnetic ground state among collinear orders", "method": {"name": "r²SCAN", "program": "dft", "known_error": "On compounds whose moments are Gd's in our tests, it told rightly whether a magnet has a net moment or is an antiferromagnet in 74 of 88, and gave a net moment to 14 of the 68 antiferromagnets. Its competing phases and elements may have used any of our builds. Put on one zero, their energies agreed within 0.13 meV per atom in nine of ten, but about one magnetic run in fifty ended in another state."}, "notes": ["The moments are spins alone, and a site's is that within a sphere whose radius is about 0.4 of its atom's shortest bond.", "The values with spin–orbit coupling rest on a further run, with no atom moved and the spins started along c. All the others leave it out."], "caution": "Some of these results are doubtful; see the notes after them.", "structure": {"cell": {"a": 5.85, "c": 10.286}, "sites": [["Tl", "2a", 0, 0, 0], ["Gd", "2b", 0, 0, 0.5], ["Cu", "4d", 0, 0.5, 0.25], ["F", "16k", 0.1303, 0.3041, 0.6246]], "relaxed_in": "r²SCAN", "starting_structure": "a calculated one, made by putting other elements into a structure from the Materials Project or the Crystallography Open Database and relaxing it with the learned potential PET-OMat"}, "values": {"magnetic_order": "ferromagnetic", "kind_of_order_is_decided_in_this_method": false, "net_moment_μB_per_formula_unit": 9.0, "magnetisation_T": 0.6, "site_moments_μB": {"Gd": 6.89, "Cu": 0.76, "F": 0.05}, "with_spin_orbit": {"sizes_of_spin_moments_μB": {"Gd": 6.86, "Cu": 0.76}, "net_spin_moment_μB_per_formula_unit": 8.97}, "without_it_on_the_same_k_points": {"sizes_of_spin_moments_μB": {"Gd": 6.89, "Cu": 0.76}, "net_spin_moment_μB_per_formula_unit": 9.0}, "list_of_orders": [{"order": "parallel spins", "energy_meV_per_magnetic_atom": 0}, {"order": "spins opposed in half of the Cu–Cu pairs at 4.14 Å, half at 5.14 Å and 1/4 of the Cu–Gd pairs at 3.89 Å", "energy_meV_per_magnetic_atom": 0.1}, {"order": "spins opposed in none of the Cu–Cu pairs at 4.14 Å, all at 5.14 Å and half of the Cu–Gd pairs at 3.89 Å", "energy_meV_per_magnetic_atom": 0.1}, {"order": "spins opposed in all of the Cu–Cu pairs at 4.14 Å, none at 5.14 Å and half of the Cu–Gd pairs at 3.89 Å", "energy_meV_per_magnetic_atom": 0.3}, {"order": "Cu opposed to Gd (spins opposed in none of the Cu–Cu pairs at 4.14 Å, none at 5.14 Å and all of the Cu–Gd pairs at 3.89 Å)", "energy_meV_per_magnetic_atom": 1.0}]}, "ground_state": {"method": "r²SCAN", "program": "dft", "energy_above_hull_meV_per_atom": 38}, "notes_on_the_results": {"notes": ["By their coarse meshes of k-points, the list's energies can be several meV off.", "The magnetic order is undecided, since the lowest states are too close to rank with confidence. One of them has opposed spins and no net moment, and the values are for another.", "This is the lowest state found from nine collinear starts. The list's distances and energies, per Gd or Cu atom, are from rougher runs with fewer k-points, on the structure relaxed from parallel spins. With the full k-points, and relaxed only where that promised a gain, the best other state (spins opposed in none of the Cu–Cu pairs at 4.14 Å, all at 5.14 Å and half of Cu–Gd at 3.89 Å) lies 0.1 meV per Gd or Cu atom higher. The gap depends on the order: in r²SCAN and on the same k-points, another state, with opposed spins and no net moment, has a gap that is 0.11 eV wider. The list leaves out further states, from +0.4 up.", "Without a U, the gap in r²SCAN of a compound with moments on an open d shell can be several times too narrow."]}}